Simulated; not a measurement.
{"material": "Os(0001) on ZrC(110) (rock salt structure)", "family": "metal films on conducting carbides and nitrides", "design": {"metal": "Os(0001)", "substrate": "ZrC(110)"}, "interface": "Os(0001) on ZrC(110) (rock salt structure)", "metal_structure": "hcp", "model": "A clean film on a clean face, at 0 K. It is strained to a common cell with at least six of its atoms to a layer, and never to a smaller one or a multiple of that, even where the two lattices match, so it usually meets the face at many different sites. The work of adhesion is the work to part them, or twice the metal's surface energy if that is less. The contact angle follows from it by the Young–Dupré equation.", "method": "r²SCAN+rVV10 with PAW at 450 eV, in the DFT code. The learned potential PET-MAD searched for the face's reconstruction and the film's placing, and DFT relaxed the lowest that it found, with the ceramic's lower half held and the film's outer layers rigid. There is no dipole correction. The ceramic's surface energy is that of the lowest reconstruction that PET-MAD found in short searches of the face's smallest cell and of larger ones, by r²SCAN+rVV10, with its own PAW datasets and a smooth cutoff centred on 390 eV. It was relaxed on the slab's top, and the underside's share was taken off, so that the value is for a slab with it on both faces. A longer search might lower it. Each material's crystal, the ceramic's surface energy, the metal's and an insulator's band edges were calculated once beforehand, and aren't among this design's timed runs. The crystals and edges are from the DFT code, and a surface energy whose method isn't given above is from the DFT code.", "check_against_measurements": {"summary": "The work of adhesion was compared with published wetting, mostly read at second hand (Samsonov 1980, Xiao 1996, Nicholas 1998, Frage 2002, and others). Nearly all is of liquid drops, whose works were divided by 0.78, the median ratio of the liquids' measured tensions to the calculated surface energies. Only six pairs on these crystals were scored, too few for a verdict. Changes between Ag, Cu, Co and Ni on TiN were 0.89 J/m² off, against 1.68 for predicting none. The one change of substrate was 2.7 J/m² off, against a single doubtful angle for Co on ZrN, so the least change is supported only for a change of metal. On TiN and TiC, Ag, Cu, Co and Sn came out 0.5 to 1.2 J/m² too high. Pairs that reacted in the laboratory or were disputed were left out, though some are allowed here, such as Co on TiC. The angle was not scored, and the height is unchecked. Those six are all on the rock salt structure. Two that were found later, Cu on Mo₂C and Ag on Ti₂SnC, were missed by 0.1 and 0.2 J/m². The second was calculated to wet fully, so its value is just twice silver's surface energy. The other structures are unchecked, as are films of Sb, Bi and compounds.", "properties": {"work of adhesion": {"bar": "missed, with an error in a change of 1.30 J/m² where at most 0.45 was allowed, on 4 independent changes where 8 were needed", "least_change_taken_as_resolved": "1.5 J/m²"}}}, "caution": "Some of these results are doubtful; see the notes after them.", "work_of_adhesion_J_per_m2": null, "work_to_part_J_per_m2": null, "work_to_part_before_sides_relax_J_per_m2": null, "work_to_part_by_PET_MAD_J_per_m2": null, "given_back_as_sides_relax_J_per_m2": null, "contact_angle_degrees": null, "metal_surface_energy_J_per_m2": 3.64, "ceramic_surface_energy_mean_of_both_faces_J_per_m2": 3.29, "first_layer_above_highest_ceramic_atom_angstrom": 1.52, "first_layer_to_nearest_ceramic_atom": {"Os–Zr": {"least_angstrom": 2.55, "mean_angstrom": 2.82, "film_atoms": 12, "film_atoms_near_the_least": 8, "near_means_within_angstrom": 0.35}, "Os–C": {"least_angstrom": 2.0, "mean_angstrom": 2.33, "film_atoms": 12, "film_atoms_near_the_least": 10, "near_means_within_angstrom": 0.35}}, "in_the_top_angstrom_of_a_cell_of_the_bare_face": "1 C and 1 Zr, for the reconstruction under the film", "area_angstrom2": 78.2, "film_principal_strains": [0.015, -0.0055], "angle_as_laid_between_film_shortest_in_plane_bond_and_face_shortest_repeat_degrees": 25.2, "k_mesh": [3, 3, 1], "structure_relaxed_by_PET_MAD": {"cell_angstrom": [[-6.651, 4.703, 0.0], [-3.326, -9.406, 0.0], [0.0, 0.0, 26.186]], "elements": ["Zr", "Zr", "Zr", "Zr", "Zr", "C", "C", "C", "C", "C", "Zr", "Zr", "Zr", "Zr", "Zr", "C", "C", "C", "C", "C", "Zr", "Zr", "Zr", "Zr", "Zr", "C", "C", "C", "C", "C", "Zr", "Zr", "Zr", "Zr", "Zr", "C", "C", "C", "C", "C", "Zr", "Zr", "Zr", "Zr", "Zr", "C", "C", "C", "C", "C", "Os", "Os", "Os", "Os", "Os", "Os", "Os", "Os", "Os", "Os", "Os", "Os", "Os", "Os", "Os", "Os", "Os", "Os", "Os", "Os", "Os", "Os", "Os", "Os", "Os", "Os", "Os", "Os", "Os", "Os", "Os", "Os", "Os", "Os", "Os", "Os", "Os", "Os", "Os", "Os", "Os", "Os", "Os", "Os", "Os", "Os", "Os", "Os"], "positions_angstrom": [[-4.986, -2.35, 5.546], [-4.986, 2.353, 5.546], [-1.66, -2.35, 5.546], [-4.986, -7.053, 5.546], [-8.311, -2.35, 5.546], [-4.989, -4.703, 5.5], [-4.989, -0.0, 5.5], [-1.664, -4.703, 5.5], [-1.664, -0.0, 5.5], [-8.315, -4.703, 5.5], [-6.65, -4.702, 7.051], [-6.65, 0.001, 7.051], [-3.324, -4.702, 7.051], [-3.324, 0.001, 7.051], [-9.976, -4.702, 7.051], [-6.65, -2.35, 7.003], [-6.65, 2.353, 7.003], [-3.324, -2.35, 7.003], [-6.65, -7.053, 7.003], [-3.324, -7.053, 7.003], [-4.988, -2.352, 8.739], [-4.988, 2.352, 8.739], [-1.663, -2.352, 8.739], [-4.988, -7.054, 8.739], [-8.314, -2.352, 8.739], [-4.988, -4.703, 8.739], [-4.988, -0.0, 8.739], [-1.663, -4.703, 8.739], [-1.663, 0.0, 8.739], [-8.314, -4.703, 8.739], [-6.618, -4.713, 10.318], [-6.673, 0.016, 10.419], [-3.257, -4.703, 10.387], [-3.34, -0.009, 10.35], [-9.999, -4.695, 10.335], [-6.642, -2.375, 10.424], [-6.654, 2.357, 10.368], [-3.353, -2.369, 10.464], [-6.671, -7.037, 10.371], [-3.302, -7.038, 10.432], [-5.033, -2.359, 11.981], [-5.018, 2.422, 11.878], [-1.616, -2.254, 11.915], [-5.032, -7.183, 11.87], [-8.273, -2.376, 11.939], [-5.294, -4.922, 12.686], [-4.869, 0.162, 12.539], [-1.516, -4.726, 12.286], [-1.7, 0.012, 12.028], [-8.697, -4.737, 12.596], [-4.544, -3.801, 14.27], [-6.754, -2.208, 14.307], [-7.058, -4.876, 13.874], [-7.319, -7.806, 14.209], [-7.615, -10.392, 14.235], [-8.976, -0.583, 14.147], [-9.306, -3.45, 14.226], [-9.519, -6.078, 14.189], [-9.913, -8.936, 13.706], [-11.48, -1.708, 14.311], [-11.748, -4.605, 14.04], [-12.109, -7.322, 14.4], [-5.197, -2.322, 16.388], [-7.427, -0.721, 16.324], [-7.711, -3.547, 16.337], [-7.955, -6.248, 16.297], [-8.282, -8.995, 16.385], [-9.645, 0.763, 16.422], [-9.904, -1.939, 16.381], [-10.211, -4.693, 16.361], [-10.437, -7.447, 16.351], [-5.503, -5.055, 16.419], [-5.747, -7.827, 16.35], [-12.688, -5.819, 16.387], [-4.563, -3.775, 18.53], [-6.78, -2.207, 18.53], [-7.057, -4.951, 18.53], [-7.334, -7.694, 18.53], [-7.611, -10.438, 18.53], [-8.997, -0.64, 18.53], [-9.274, -3.383, 18.53], [-9.551, -6.126, 18.53], [-9.828, -8.87, 18.53], [-11.491, -1.816, 18.53], [-11.768, -4.559, 18.53], [-12.046, -7.302, 18.53], [-5.21, -2.338, 20.686], [-7.427, -0.77, 20.686], [-7.704, -3.514, 20.686], [-7.981, -6.257, 20.686], [-8.258, -9.001, 20.686], [-9.644, 0.797, 20.686], [-9.921, -1.946, 20.686], [-10.198, -4.69, 20.686], [-10.475, -7.433, 20.686], [-5.487, -5.081, 20.686], [-5.764, -7.825, 20.686], [-12.692, -5.865, 20.686]]}, "structure_relaxed_by_DFT": {"cell_angstrom": [[-6.651, 4.703, 0.0], [-3.326, -9.406, 0.0], [0.0, 0.0, 26.186]], "elements": ["Zr", "Zr", "Zr", "Zr", "Zr", "C", "C", "C", "C", "C", "Zr", "Zr", "Zr", "Zr", "Zr", "C", "C", "C", "C", "C", "Zr", "Zr", "Zr", "Zr", "Zr", "C", "C", "C", "C", "C", "Zr", "Zr", "Zr", "Zr", "Zr", "C", "C", "C", "C", "C", "Zr", "Zr", "Zr", "Zr", "Zr", "C", "C", "C", "C", "C", "Os", "Os", "Os", "Os", "Os", "Os", "Os", "Os", "Os", "Os", "Os", "Os", "Os", "Os", "Os", "Os", "Os", "Os", "Os", "Os", "Os", "Os", "Os", "Os", "Os", "Os", "Os", "Os", "Os", "Os", "Os", "Os", "Os", "Os", "Os", "Os", "Os", "Os", "Os", "Os", "Os", "Os", "Os", "Os", "Os", "Os", "Os", "Os"], "positions_angstrom": [[-4.986, -2.35, 5.546], [-4.986, 2.353, 5.546], [-1.66, -2.35, 5.546], [-4.986, -7.053, 5.546], [-8.311, -2.35, 5.546], [-4.989, -4.703, 5.5], [-4.989, -0.0, 5.5], [-1.664, -4.703, 5.5], [-1.664, -0.0, 5.5], [-8.315, -4.703, 5.5], [-6.65, -4.702, 7.051], [-6.65, 0.001, 7.051], [-3.324, -4.702, 7.051], [-3.324, 0.001, 7.051], [-9.976, -4.702, 7.051], [-6.65, -2.35, 7.003], [-6.65, 2.353, 7.003], [-3.324, -2.35, 7.003], [-6.65, -7.053, 7.003], [-3.324, -7.053, 7.003], [-4.988, -2.352, 8.739], [-4.988, 2.352, 8.739], [-1.663, -2.352, 8.739], [-4.988, -7.054, 8.739], [-8.314, -2.352, 8.739], [-4.988, -4.703, 8.739], [-4.988, 0.0, 8.739], [-1.663, -4.703, 8.739], [-1.663, 0.0, 8.739], [-8.314, -4.703, 8.739], [-6.62, -4.706, 10.309], [-6.677, 0.014, 10.396], [-3.26, -4.703, 10.366], [-3.334, -0.019, 10.337], [-9.999, -4.693, 10.325], [-6.642, -2.379, 10.413], [-6.643, 2.351, 10.363], [-3.346, -2.363, 10.454], [-6.67, -7.032, 10.369], [-3.312, -7.038, 10.42], [-5.017, -2.381, 11.994], [-5.009, 2.428, 11.87], [-1.602, -2.268, 11.904], [-5.038, -7.178, 11.864], [-8.276, -2.357, 11.925], [-5.27, -4.89, 12.64], [-4.909, 0.201, 12.557], [-1.514, -4.745, 12.255], [-1.685, 0.006, 12.004], [-8.652, -4.729, 12.568], [-4.542, -3.8, 14.276], [-6.765, -2.188, 14.273], [-7.041, -4.868, 13.888], [-7.325, -7.805, 14.198], [-7.611, -10.374, 14.228], [-8.953, -0.56, 14.167], [-9.28, -3.436, 14.235], [-9.493, -6.031, 14.194], [-9.904, -8.889, 13.8], [-11.469, -1.678, 14.288], [-11.763, -4.591, 14.003], [-12.154, -7.306, 14.366], [-5.221, -2.3, 16.371], [-7.425, -0.719, 16.334], [-7.699, -3.51, 16.339], [-7.962, -6.243, 16.298], [-8.277, -8.972, 16.384], [-9.635, 0.809, 16.425], [-9.916, -1.929, 16.363], [-10.221, -4.674, 16.369], [-10.46, -7.426, 16.328], [-5.512, -5.056, 16.418], [-5.751, -7.788, 16.34], [-12.672, -5.826, 16.379], [-4.567, -3.758, 18.485], [-6.784, -2.19, 18.485], [-7.061, -4.934, 18.485], [-7.338, -7.677, 18.485], [-7.615, -10.42, 18.485], [-9.001, -0.622, 18.485], [-9.278, -3.366, 18.485], [-9.555, -6.109, 18.485], [-9.832, -8.853, 18.485], [-11.495, -1.798, 18.485], [-11.772, -4.542, 18.485], [-12.049, -7.285, 18.485], [-5.214, -2.321, 20.64], [-7.43, -0.753, 20.64], [-7.708, -3.496, 20.64], [-7.985, -6.24, 20.64], [-8.262, -8.983, 20.64], [-9.648, 0.815, 20.64], [-9.925, -1.929, 20.64], [-10.202, -4.672, 20.64], [-10.479, -7.416, 20.64], [-5.491, -5.064, 20.64], [-5.768, -7.808, 20.64], [-12.696, -5.848, 20.64]]}, "notes_on_the_results": {"warnings": ["The ceramic's top, from which the height is taken, is at its highest C, and 0.66 Å above the bare face's. Of the atoms in its outer 1 Å, 4 of 5 C have risen by 0.28 to 0.66 Å. The rest have kept their heights within 0.1 Å.", "The film wasn't laid on the reconstruction whose surface energy is given, but on a costlier one. On the lower one its height, its structure and any barrier could differ a good deal."], "why_null": "Values of work_of_adhesion_J_per_m2, work_to_part_J_per_m2, work_to_part_before_sides_relax_J_per_m2, work_to_part_by_PET_MAD_J_per_m2, given_back_as_sides_relax_J_per_m2 and contact_angle_degrees that aren't known to be sound are left out."}, "run_times": ["search of a film's placings with PET-MAD (98 atoms): 76 s on 16 vCPUs (AMD EPYC).", "r²SCAN+rVV10 relaxation of a slab, 5 runs (48 to 98 atoms): 21 to 677 s each on 16 vCPUs (AMD EPYC, Intel Xeon)."]}